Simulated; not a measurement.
{"formula": "Bi2O2(TeO3)", "space_group": "Aem2", "property": "lattice thermal conductivity", "of": {"temperature_K": 300}, "method": {"name": "the phonons' Boltzmann equation with three-phonon, four-phonon and isotope scattering, and wave-like tunnelling between branches, on forces from r²SCAN+rVV10", "program": "The DFT code, phono3py 4.13 and FourPhonon 1.3, with our own scripts for the force constants", "known_error": "Our test against measurement left out runs that failed such a check."}, "notes": ["An element's sites are numbered in the order in which the structure lists them.", "Wavevectors q are in the reciprocal axes of the conventional cell.", "The vibrations are calculated without spin–orbit coupling, which can shift them with such heavy atoms.", "The remaining notes are on the crystal's structure and ground state.", "Without spin–orbit coupling, a wide gap in r²SCAN+rVV10 of an oxide of Bi is typically within about 10% of the measured edge of absorption."], "caution": "Some of these results are doubtful; see the notes after them.", "structure": {"cell": {"a": 11.542, "b": 16.442, "c": 5.497}, "sites": [["Bi", "4c", 0.1208, 0.25, 0], ["Bi", "4c", 0.3763, 0.25, 0.4822], ["Bi", "8d", 0.1088, 0.085, 0.4682], ["Te", "8d", 0.3685, 0.0797, 0.9602], ["O", "4a", 0, 0, 0.2671], ["O", "4c", 0.2095, 0.25, 0.3492], ["O", "8d", 0.0186, 0.1606, 0.1884], ["O", "8d", 0.2349, 0.0454, 0.1216], ["O", "8d", 0.2965, 0.1593, 0.7682], ["O", "8d", 0.4336, 0.1449, 0.2061]], "relaxed_in": "r²SCAN+rVV10", "starting_structure": "a measured one from the Crystallography Open Database"}, "values": {"conductivity_W_per_m_K": null}, "ground_state": {"method": "r²SCAN+rVV10", "program": "dft", "energy_above_hull_meV_per_atom": 0, "magnetic_order": "none"}, "notes_on_the_results": {"notes": ["The conductivity isn't settled, since much of the heat would pass by tunnelling between modes, which this method overestimates in a crystal of weakly bound layers, chains or molecules.", "The solution itself came to 0.76 W/(m K), as a mean over directions. That and the figures below may be far off, and count as no values. The force constants were fitted to the forces in 70 randomly displaced supercells, with Born charges found by perturbation theory with r²SCAN.", "By direction, the solution came to 0.57 W/(m K) along a, 0.85 along b and 0.87 along c. The lowest isn't settled, since much of it is tunnelling between modes, which this method overestimates across weakly bound layers or chains.", "The heat capacity is 2.10 MJ/(m³ K). In displacements as large as classical thermal motion's, the cubic forces are 16% of the harmonic ones. The strongest bonds set that figure, which says little of a loosely held atom. Over all the modes, most of which carry little heat, the phonons' widths are on average 6.6% of their frequencies. Four-phonon collisions make 23% of the scattering of those that carry the heat.", "Half of the heat is carried by phonons below 30 cm⁻¹, and nine tenths below 452, in a spectrum that reaches 766. Half is carried by free paths of over 4.9 nm, in modes that hold 0.70% of the heat capacity. Half is carried by phonons that are faster than 1.6 km/s, and half by those that live longer than 3.9 ps. These medians follow whichever modes still carry the heat, so more scattering can raise them.", "By frequency, in steps of 100 cm⁻¹ from zero, the shares of the heat are 71, 7, 3, 6, 7 and 2%, with 4% above 600. By branch, counted from the lowest at each wavevector, the first 6 carry 21, 24, 12, 3, 2 and 1%, and the other 90 together 37%.", "These are the 8 modes with the largest shares of the heat on this mesh of 162 wavevectors, each with its number of equivalent wavevectors, its frequency, speed and lifetime, and their joint share: branch 3 at q = (0, 1/3, 0), ×2, 22 cm⁻¹, 3.0 km/s, 19 ps, 6.7%; branch 2 at q = (1/3, 0, 1/9), ×4, 22 cm⁻¹, 1.7 km/s, 12 ps, 3.6%; branch 1 at q = (0, 0, 1/9), ×2, 12 cm⁻¹, 1.8 km/s, 27 ps, 3.6%; branch 1 at q = (0, 1/3, 1/9), ×4, 18 cm⁻¹, 1.7 km/s, 16 ps, 3.2%; branch 2 at q = (0, 1/3, 0), ×2, 15 cm⁻¹, 2.1 km/s, 17 ps, 3.0%; branch 2 at q = (0, 0, 1/9), ×2, 14 cm⁻¹, 2.1 km/s, 17 ps, 2.9%; branch 2 at q = (0, 1/3, 1/9), ×4, 18 cm⁻¹, 1.8 km/s, 12 ps, 2.8%; branch 1 at q = (0, 1/3, 0), ×2, 13 cm⁻¹, 1.9 km/s, 19 ps, 2.7%. The modes nearest Γ also stand for the longer waves that the mesh misses, so their shares, and those of the lowest frequencies, depend on the mesh. The four-phonon rates are sampled at random, so the lifetime and share of a mode that is scattered mostly that way can be far off.", "It would be 23% higher without four-phonon scattering, the same with one isotope of each element, and the same by relaxation times, which treat every collision as resisting the flow. Tunnelling between modes gives 51% of it, or 0.39 W/(m K), which is left out of the shares of the heat above. Our own correction for the longest sound waves, which phono3py's mesh samples poorly, gives 8% of the conductivity. In grains of 100 nm, whose walls scatter every phonon, it is 0.72 W/(m K), or 95% as much. Of the heat in those grains, tunnelling aside, half is carried below 38 cm⁻¹ and nine tenths below 461, and the lowest three branches carry 52%. Tunnelling isn't calculated again for the mean values without four-phonon scattering, with one isotope of each element and in grains, but is held at 0.39 W/(m K).", "By the fitted force constants, the lowest optical mode at Γ is 31 cm⁻¹, with 71% of its kinetic energy on Bi (53% on Bi3 and 16% on Bi2), 18% on O and 11% on Te; and the lowest mode of the waves that double the cell, at q = (1/2, 0, 0), is 20 cm⁻¹, moving the atoms mostly along c, with 76% of its kinetic energy on Bi (46% on Bi3 and 21% on Bi1), 13% on Te and 11% on O. Under 40 cm⁻¹ the fit can be off by tens of cm⁻¹, and can hide a weak instability.", "At 300 K its phonons are strongly damped. Heat then also shifts their frequencies, which is left out, and can change the value by a third or more.", "A separate calculation of its harmonic spectrum, by frozen waves, found no imaginary mode at its own wavevectors."]}, "run_times": {"this_property": ["Drawing of randomly displaced supercells: 8 s on 4 vCPUs (Intel Xeon).", "r²SCAN+rVV10 single point, 74 runs: from 12 s (96 atoms, 2 k-points) to 1.7 min (160 atoms, 6 k-points) on 16 vCPUs (AMD EPYC), summing to 44 min.", "r²SCAN DFPT permittivity and Born charges with their ground state (32 atoms, 45 k-points, further k-points of its own for the field's response): 54 s on 16 vCPUs (AMD EPYC).", "phono3py and FourPhonon, phonon Boltzmann transport with three-phonon scattering and randomly sampled four-phonon processes, after a fit of force constants to given forces (32 atoms, 162 three-phonon q-points): 8.5 min on 16 vCPUs (Intel Xeon).", "Together these used 14 vCPU-hours."]}}